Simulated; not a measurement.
{"material": "amorphous Zr₄₄Hf₃₇Ta₁₉ oxide", "nominal_atomic_percent": {"Hf": 11.95, "O": 67.69, "Ta": 6.14, "Zr": 14.22}, "how_its_cells_were_made": "The learned potential PET-MAD-S 1.6 cooled 6 melts of about 100 atoms (starting temperature 4000 to 4500 K) at 89 to 290 K/ps, with its pressure corrected to DFT's, to 45% of their starting temperature, and then to 300 K in a few ps. VASP, in r²SCAN+rVV10 without spin, then relaxed each glass's atoms and volume at 0 K. Springs kept the hot anions from pairing. So fast a quench leaves more disorder than a real glass has, and the composition may really crystallise or unmix.", "cell": "Number 2 of 6. One cell's values scatter about the glass's.", "atoms_in_the_cell": {"Hf": 12, "O": 67, "Ta": 6, "Zr": 14}, "structure": {"method": "A learned potential's quench, last relaxed in r²SCAN+rVV10 by our DFT code.", "cubic_cell_side_angstrom": 10.762, "positions_angstrom": {"Hf": [[9.6, 4.99, 0.19], [10.24, 4.63, 5.47], [5.95, 9.86, 6.4], [3.72, 7.19, 7.44], [5.25, 10.72, 2.74], [0.2, 1.54, 5.68], [7.82, 6.88, 5.72], [1.85, 1.18, 2.92], [5.45, 8.28, 0.77], [5.24, 4.26, 5.21], [3.42, 1.65, 5.54], [4.63, 4.83, 10.1]], "O": [[5.76, 4.56, 1.13], [2.7, 8.48, 6.21], [7.55, 8.77, 7.24], [2.0, 7.51, 8.66], [0.35, 3.31, 6.71], [8.71, 6.25, 1.52], [5.17, 8.44, 7.93], [8.93, 10.37, 8.94], [0.54, 4.43, 1.18], [9.09, 5.49, 6.92], [3.82, 1.28, 3.5], [4.14, 10.74, 6.47], [2.44, 3.21, 2.21], [8.33, 8.0, 4.07], [8.32, 1.19, 3.11], [2.91, 6.96, 3.54], [4.26, 9.06, 3.76], [9.47, 9.02, 1.91], [9.57, 7.93, 6.37], [1.02, 5.76, 6.72], [5.39, 2.15, 5.35], [2.87, 5.61, 0.54], [5.87, 1.55, 1.78], [7.18, 8.72, 10.51], [1.62, 2.46, 4.55], [1.62, 3.6, 9.24], [1.66, 0.05, 4.88], [0.53, 5.36, 3.87], [5.54, 6.74, 10.13], [3.58, 5.39, 8.41], [7.08, 3.73, 6.2], [3.03, 10.25, 9.15], [1.87, 9.93, 2.4], [6.53, 10.69, 4.45], [6.01, 8.15, 5.32], [5.61, 6.96, 2.32], [0.31, 9.33, 7.58], [6.36, 5.9, 4.44], [8.82, 5.62, 4.27], [0.66, 8.85, 10.63], [6.53, 3.5, 3.59], [5.95, 3.9, 8.87], [0.07, 1.78, 2.11], [4.46, 10.02, 1.02], [8.42, 3.78, 1.67], [3.57, 3.55, 6.26], [0.65, 1.04, 9.9], [0.86, 6.9, 1.67], [9.51, 10.58, 5.18], [6.68, 6.13, 7.34], [8.84, 0.65, 0.29], [4.11, 4.58, 3.49], [9.17, 7.81, 9.14], [9.87, 2.93, 10.59], [7.46, 0.48, 6.7], [3.27, 8.09, 0.25], [1.99, 1.4, 7.03], [8.12, 5.44, 9.53], [3.81, 3.18, 0.07], [8.62, 2.82, 8.42], [10.13, 0.92, 7.41], [2.52, 1.15, 0.97], [6.69, 9.41, 2.17], [4.25, 6.16, 5.75], [0.19, 6.06, 9.76], [0.3, 8.19, 4.19], [9.39, 2.75, 5.0]], "Ta": [[9.07, 2.02, 1.61], [9.7, 1.39, 9.25], [4.78, 7.2, 4.09], [1.7, 7.03, 10.68], [7.54, 4.3, 8.01], [9.23, 9.84, 6.96]], "Zr": [[2.05, 4.13, 7.47], [10.01, 7.0, 3.08], [1.53, 2.83, 0.25], [2.24, 10.18, 7.43], [9.26, 9.19, 10.64], [7.41, 1.88, 5.06], [2.42, 10.05, 0.25], [2.09, 8.88, 4.13], [4.61, 3.05, 1.99], [8.29, 9.79, 3.34], [7.08, 7.42, 8.89], [7.09, 5.19, 2.57], [2.08, 5.21, 2.58], [0.04, 7.18, 7.87]]}}, "density": {"method": "The volume that VASP's r²SCAN+rVV10 gave after the learned potential's quench.", "known_error": "It was 4% from the measured density (root mean square) in 45 oxide glasses and dense films.", "g_per_cm3": 7.43}, "thermal_conductivity": {"method": "Calculated by the harmonic theory of Allen and Feldman, in r²SCAN+rVV10 without spin, by our plane-wave PAW DFT code. That relaxed the cell's atoms again at its volume, to 0.003 eV/Å, and found its force constants by perturbation theory, at 500 eV and Γ. They were interpolated to 4×4×4 wavevectors, with the long-ranged forces of the Born charges. A mode's diffusivity sums its couplings to the others by the heat flux, and we gave that sum's delta function a Gaussian's standard deviation of 1.1 meV, which is four spacings of the lower half of the modes. The modes have Bose–Einstein statistics, and the structure is frozen at every temperature. Anharmonicity, the long free paths of sound waves, any electrons' heat and a film's interfaces are left out.", "known_error": "It usually reads low, and it failed its check on films. For about 55 bulk oxide glasses at room temperature, it gave a median 0.8 of the measured value, and 0.65 to 1.1 for eight in ten. About a quarter of those were measured as diffusivities, which we multiplied by our own heat capacities. For 19 oxide and nitride films the median was 0.8 too, but that range was 0.5 to 1.6, and it predicted the changes between one laboratory's films no better than assuming none. In–Zn and In–Ga–Zn oxides read 0.45 to 0.75, and no oxide of Hf or Zr could be checked. Other temperatures are nearly unchecked, and the cold values can be much lower still, as Si₃N₄'s was at 100 K.", "cautions": ["Some of these results are doubtful; see the notes after them."], "at_300_k_w_per_m_k": 0.882, "along_x_y_and_z_at_300_k_w_per_m_k": [0.891, 0.883, 0.871], "by_temperature_w_per_m_k": {"100 K": 0.433, "150 K": 0.601, "200 K": 0.726, "250 K": 0.817, "300 K": 0.882, "400 K": 0.963, "500 K": 1.01, "600 K": 1.04}, "notes_on_the_results": {"cautions": ["In this cell, some interpolated modes away from Γ are imaginary, and are left out."]}}, "dielectric_response": {"method": "Perturbation theory in r²SCAN+rVV10 by our DFT code, on a shifted 2×2×2 mesh, with the ions' part from the harmonic modes at Γ. One soft mode can dominate that part in a cell.", "known_error": "These weren't themselves checked against measurements. In 356 oxide cells both constants were a median 2% above those of a method in VASP, whose static constant erred by about 25% against measured oxides. That one was 1.6 to 1.8 times too high for five of nine films with much La or Zr, and only 0.4 to 0.6 of the four highest measured constants, those of Nb₂O₅, SrTa₂O₆, LaLuO₃ and a bismuth borate.", "electronic_dielectric_constant": 4.54, "static_dielectric_constant": 23.5, "mean_born_charges_e": {"Hf": 5.12, "O": -2.55, "Ta": 5.93, "Zr": 5.27}}, "notes_on_the_results": {"remarks": ["1 of the 6 melts showed Bragg peaks at first, and ended amorphous only when cooled again, faster."]}, "run_times": ["r²SCAN+rVV10 relaxation, perturbation theory with a field and Allen–Feldman sums in our DFT code (99 atoms): 771 s on 16 vCPUs (AMD EPYC)."]}